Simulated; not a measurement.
{"material": "amorphous SiO₂ on Ga₂AsP", "family": "amorphous insulators on silicon, germanium and other cubic channels", "design": {"channel": "Ga2AsP", "host": "Si", "guest": null, "share": 0.5, "nitrogen": 0}, "what": "one periodic stack of amorphous SiO₂ and Ga₂AsP(001), with two interfaces", "formula": "Ga48As20O106P20Si47", "method": "A stack is periodic, with two abrupt interfaces on Ga₂AsP(001), and has no native oxide, interlayer, hydrogen or fixed charge. Both of the channel's faces end in Ga. The insulator has just enough extra anions to take the electrons of the faces' cut bonds. The channel is an unstrained, ordered cell of eight atoms, and not a random alloy. The insulator was melted and quenched between the faces by the learned potential PET-MAD, with every mass set to 25 u, under restraints that keep the channel whole, its back bonds free of anions, the anions apart and the film unpolarised. Then r²SCAN relaxed it for up to about eight steps at one k-point, with the channel's inner planes held, and lined up the two sides by the potentials at their atoms. The insulator's edges are medians over 6 cells of the glass alone, which PET-MAD quenched and r²SCAN relaxed. They are from PBE0 with 1/ε∞ of exact exchange, in one snapshot of PET-MAD's zero-point and 300 K vibrations. The channel's edges are HSE06's at r²SCAN's lattice, with the valence edge raised as spin–orbit coupling raises r²SCAN's. The code is our DFT code, but for the channel's lattice and spin–orbit shift and the glass's ε∞, which are VASP's.", "check_against_measurements": {"summary": "This method failed its check, against internal photoemission from one group on 12 channels and photoemission from seven groups on silicon. Between channels, a change in the insulator's conduction edge over the channel's valence edge was 0.68 eV off (root mean square), where 0.5 was allowed and predicting no change gives 0.70. A change of insulator was 0.69 eV off for electrons, against 0.64, and 0.87 for holes, against 0.92. Without silica, both were about twice as far off as predicting no change. Against internal photoemission, the conduction edges of insulators other than silica lay 0.5 eV too low on silicon, on average, and 0.5 eV too high on germanium. Barriers for holes were 0.7 eV too high on average, and Al₂O₃'s and HfO₂'s on silicon 0.9 to 2.3 eV too high. Nine of the alloy channels weren't compared, SiGe among them. The channel's gap, which the barrier for electrons subtracts, is unchecked, as are the density, the permittivity and the bonds.", "properties": {}}, "caveats": ["The potential feels no long-range field, and it sets where the ions near the interface end up, and so the interface's dipole. Melting eight pairs again in r²SCAN moved their mean barriers by up to 0.7 eV, and the standard errors leave that out.", "A stack has a gap if r²SCAN gives it over 0.3 eV at its one k-point. The others are averaged in, and the mean is unsound if they are the majority.", "By our own rule, a cell is partly crystallised if its cations' strongest Bragg peak is over half a perfect crystal's. Glassy ones have 0.15 to 0.4 of it, and some lie between.", "The hybrid's gaps of these glasses can miss those of real films by about 2 eV either way. Silica's is 9.9 eV against a measured 8.9 (Afanas'ev and Stesmans, 2000)."], "this_stack": {"electron_barrier_ev": 4.045, "hole_barrier_ev": 3.97, "r2scan_gap_at_one_k_point_ev": 1.687}, "mean_of_all_stacks": {"electron_barrier_ev": 3.766, "hole_barrier_ev": 4.249, "percent_with_a_gap": 90.0}, "partly_crystallised": false, "strongest_bragg_peak_of_the_cations": 0.201, "mean_atom_of_the_channel_faces": {"bonds_to_insulator_anions": 1.688, "bonds_to_insulator_cations": 0.125, "bonds_along_the_face": 0.0, "share_with_under_four_bonds": 0.312}, "largest_force_left_ev_angstrom": 0.234, "quench_ps": 13.8, "structure_from_learned_potential": {"lattice_angstrom": [[11.115, 0.0, 0.0], [0.0, 11.115, 0.0], [0.0, 0.0, 34.22]], "sites_fractional": [["Ga", 0.9917, 0.9878, 0.3926], ["Ga", 0.269, 0.2564, 0.4001], ["Ga", 0.0023, 0.4949, 0.4031], ["Ga", 0.2787, 0.7995, 0.4066], ["Ga", 0.4588, 0.9319, 0.4135], ["Ga", 0.7679, 0.3122, 0.414], ["Ga", 0.4709, 0.4761, 0.404], ["Ga", 0.7811, 0.7942, 0.407], ["P", 0.1297, 0.3763, 0.3633], ["As", 0.3912, 0.1124, 0.367], ["P", 0.138, 0.8809, 0.3606], ["As", 0.3693, 0.6317, 0.3667], ["P", 0.6286, 0.3825, 0.3649], ["As", 0.865, 0.1458, 0.3691], ["P", 0.6248, 0.8774, 0.3678], ["As", 0.8749, 0.6314, 0.367], ["Ga", 0.0035, 0.2528, 0.3256], ["Ga", 0.2558, 0.01, 0.3236], ["Ga", 0.0079, 0.7499, 0.3251], ["Ga", 0.2478, 0.5054, 0.325], ["Ga", 0.5107, 0.2468, 0.3268], ["Ga", 0.742, 0.0061, 0.3276], ["Ga", 0.5078, 0.7492, 0.327], ["Ga", 0.7478, 0.5053, 0.325], ["P", 0.125, 0.125, 0.2842], ["As", 0.375, 0.375, 0.2842], ["P", 0.125, 0.625, 0.2842], ["As", 0.375, 0.875, 0.2842], ["P", 0.625, 0.125, 0.2842], ["As", 0.875, 0.375, 0.2842], ["P", 0.625, 0.625, 0.2842], ["As", 0.875, 0.875, 0.2842], ["Ga", 0.0044, 0.0, 0.2436], ["Ga", 0.2456, 0.25, 0.2436], ["Ga", 0.0044, 0.5, 0.2436], ["Ga", 0.2456, 0.75, 0.2436], ["Ga", 0.5044, 0.0, 0.2436], ["Ga", 0.7456, 0.25, 0.2436], ["Ga", 0.5044, 0.5, 0.2436], ["Ga", 0.7456, 0.75, 0.2436], ["P", 0.125, 0.375, 0.203], ["As", 0.375, 0.125, 0.203], ["P", 0.125, 0.875, 0.203], ["As", 0.375, 0.625, 0.203], ["P", 0.625, 0.375, 0.203], ["As", 0.875, 0.125, 0.203], ["P", 0.625, 0.875, 0.203], ["As", 0.875, 0.625, 0.203], ["Ga", 0.0044, 0.25, 0.1624], ["Ga", 0.2456, 0.0, 0.1624], ["Ga", 0.0044, 0.75, 0.1624], ["Ga", 0.2456, 0.5, 0.1624], ["Ga", 0.5044, 0.25, 0.1624], ["Ga", 0.7456, 0.0, 0.1624], ["Ga", 0.5044, 0.75, 0.1624], ["Ga", 0.7456, 0.5, 0.1624], ["P", 0.125, 0.125, 0.1218], ["As", 0.375, 0.375, 0.1218], ["P", 0.125, 0.625, 0.1218], ["As", 0.375, 0.875, 0.1218], ["P", 0.625, 0.125, 0.1218], ["As", 0.875, 0.375, 0.1218], ["P", 0.625, 0.625, 0.1218], ["As", 0.875, 0.875, 0.1218], ["Ga", 0.0054, 0.0019, 0.08], ["Ga", 0.24, 0.2528, 0.0834], ["Ga", 0.002, 0.5026, 0.0832], ["Ga", 0.2596, 0.7438, 0.079], ["Ga", 0.5091, 0.9915, 0.0794], ["Ga", 0.7498, 0.2446, 0.0823], ["Ga", 0.5064, 0.501, 0.0815], ["Ga", 0.7421, 0.7564, 0.0791], ["P", 0.1196, 0.3757, 0.0452], ["As", 0.3727, 0.1305, 0.0429], ["P", 0.1427, 0.8836, 0.0362], ["As", 0.3875, 0.6161, 0.0367], ["P", 0.6417, 0.3855, 0.0433], ["As", 0.8626, 0.111, 0.0397], ["P", 0.6222, 0.8677, 0.0332], ["As", 0.8769, 0.628, 0.0411], ["Ga", 0.9787, 0.2643, 0.0103], ["Ga", 0.2823, 0.9963, 0.9966], ["Ga", 0.0487, 0.7145, 0.0112], ["Ga", 0.2387, 0.4943, 0.0026], ["Ga", 0.5322, 0.2393, 0.0135], ["Ga", 0.7157, 0.0187, 0.9916], ["Ga", 0.5423, 0.6985, 0.9902], ["Ga", 0.7643, 0.497, 0.9964], ["O", 0.5159, 0.7226, 0.6966], ["O", 0.2595, 0.7014, 0.7188], ["O", 0.6758, 0.8503, 0.7367], ["O", 0.5459, 0.545, 0.4447], ["Si", 0.4747, 0.8658, 0.5035], ["Si", 0.9721, 0.3321, 0.9385], ["Si", 0.6021, 0.3435, 0.5481], ["Si", 0.2477, 0.1627, 0.7113], ["O", 0.7333, 0.6123, 0.5846], ["O", 0.2885, 0.3415, 0.8875], ["O", 0.4551, 0.0081, 0.6204], ["O", 0.5239, 0.1556, 0.7601], ["O", 0.8888, 0.3598, 0.591], ["O", 0.3489, 0.119, 0.8813], ["O", 0.5957, 0.3001, 0.7053], ["Si", 0.5329, 0.4232, 0.721], ["O", 0.4532, 0.7504, 0.9493], ["Si", 0.2526, 0.6407, 0.884], ["O", 0.9049, 0.8902, 0.4203], ["O", 0.3366, 0.0107, 0.949], ["O", 0.9422, 0.1036, 0.7159], ["Si", 0.7402, 0.5182, 0.7636], ["O", 0.2203, 0.3832, 0.6323], ["O", 0.7093, 0.0986, 0.704], ["Si", 0.9966, 0.4051, 0.4728], ["O", 0.5518, 0.4298, 0.514], ["O", 0.8877, 0.3928, 0.9751], ["O", 0.2997, 0.2192, 0.7512], ["Si", 0.6813, 0.7925, 0.8569], ["O", 0.1965, 0.1557, 0.4364], ["O", 0.3491, 0.7929, 0.5], ["O", 0.7932, 0.7704, 0.5283], ["O", 0.8553, 0.9965, 0.6521], ["O", 0.9969, 0.848, 0.8525], ["Si", 0.8702, 0.303, 0.5479], ["O", 0.0215, 0.2148, 0.9616], ["O", 0.1214, 0.1243, 0.5103], ["Si", 0.8395, 0.1085, 0.6822], ["O", 0.3399, 0.6679, 0.6493], ["O", 0.0851, 0.4093, 0.9239], ["O", 0.1841, 0.5652, 0.85], ["O", 0.1806, 0.4829, 0.7008], ["O", 0.0412, 0.0628, 0.7864], ["O", 0.1769, 0.9847, 0.8464], ["Si", 0.6917, 0.0318, 0.9029], ["Si", 0.7944, 0.334, 0.7899], ["Si", 0.7016, 0.7187, 0.4953], ["O", 0.1163, 0.2593, 0.5755], ["O", 0.4204, 0.8915, 0.8883], ["Si", 0.0117, 0.7742, 0.6997], ["O", 0.1162, 0.7769, 0.6661], ["Si", 0.4213, 0.253, 0.7746], ["O", 0.1818, 0.765, 0.4476], ["Si", 0.1961, 0.3786, 0.586], ["O", 0.0793, 0.0108, 0.5768], ["O", 0.8489, 0.8477, 0.7934], ["O", 0.6903, 0.3558, 0.4573], ["Si", 0.5987, 0.842, 0.6965], ["O", 0.4977, 0.9474, 0.4647], ["O", 0.4007, 0.2571, 0.8213], ["O", 0.46, 0.3871, 0.7601], ["Si", 0.1336, 0.6312, 0.8113], ["Si", 0.409, 0.999, 0.6654], ["Si", 0.09, 0.0925, 0.8304], ["O", 0.1375, 0.5066, 0.5751], ["Si", 0.3921, 0.9949, 0.5777], ["O", 0.6026, 0.7299, 0.89], ["O", 0.7313, 0.2888, 0.5378], ["O", 0.7023, 0.9298, 0.8695], ["O", 0.8586, 0.4286, 0.7585], ["O", 0.4456, 0.4912, 0.6906], ["Si", 0.1633, 0.5951, 0.7293], ["O", 0.3272, 0.2291, 0.4984], ["O", 0.2573, 0.5562, 0.9214], ["Si", 0.3042, 0.2327, 0.8562], ["Si", 0.8707, 0.2097, 0.867], ["O", 0.6913, 0.4362, 0.8008], ["O", 0.9248, 0.1685, 0.5478], ["O", 0.8928, 0.3085, 0.9007], ["O", 0.1867, 0.7689, 0.8136], ["O", 0.4782, 0.9534, 0.5422], ["O", 0.9883, 0.6465, 0.8119], ["Si", 0.0918, 0.6336, 0.5578], ["O", 0.1723, 0.0451, 0.7231], ["O", 0.3667, 0.3661, 0.4205], ["O", 0.1415, 0.878, 0.5178], ["O", 0.1122, 0.7576, 0.5827], ["O", 0.9781, 0.1137, 0.8601], ["O", 0.9473, 0.6253, 0.558], ["O", 0.9977, 0.4074, 0.658], ["O", 0.3102, 0.8947, 0.6699], ["Si", 0.1421, 0.8463, 0.8517], ["Si", 0.6408, 0.1898, 0.7334], ["O", 0.3913, 0.6679, 0.8749], ["Si", 0.0391, 0.024, 0.7404], ["O", 0.0289, 0.6505, 0.7239], ["O", 0.7475, 0.1471, 0.8801], ["O", 0.7656, 0.46, 0.645], ["Si", 0.1358, 0.3824, 0.6706], ["O", 0.177, 0.2089, 0.8339], ["O", 0.1534, 0.2536, 0.6912], ["O", 0.6417, 0.5158, 0.7291], ["O", 0.9242, 0.3532, 0.4315], ["O", 0.8867, 0.7722, 0.6768], ["Si", 0.0658, 0.138, 0.5538], ["O", 0.1797, 0.5563, 0.7742], ["O", 0.0228, 0.5367, 0.4544], ["O", 0.7217, 0.5733, 0.4934], ["O", 0.1865, 0.7718, 0.8901], ["O", 0.5167, 0.9614, 0.6942], ["Si", 0.6703, 0.5189, 0.6138], ["O", 0.8046, 0.7148, 0.8549], ["O", 0.866, 0.2854, 0.8267], ["O", 0.9268, 0.3878, 0.5135], ["O", 0.1329, 0.6092, 0.9856], ["O", 0.762, 0.9891, 0.942], ["O", 0.8443, 0.2315, 0.6568], ["Si", 0.9114, 0.762, 0.827], ["O", 0.6264, 0.7945, 0.8121], ["Si", 0.818, 0.8566, 0.6454], ["O", 0.2867, 0.8968, 0.5818], ["O", 0.7141, 0.7719, 0.4528], ["O", 0.57, 0.7591, 0.5106], ["O", 0.1595, 0.6482, 0.516], ["Si", 0.4661, 0.6176, 0.6676], ["O", 0.2859, 0.3794, 0.9667], ["Si", 0.7235, 0.7916, 0.7765], ["O", 0.8482, 0.812, 0.6017], ["O", 0.3522, 0.125, 0.6805], ["Si", 0.1512, 0.8879, 0.5652], ["Si", 0.1936, 0.2094, 0.4801], ["Si", 0.4145, 0.0224, 0.9088], ["O", 0.0141, 0.8836, 0.7311], ["O", 0.6781, 0.8394, 0.6568], ["O", 0.5647, 0.5933, 0.6347], ["Si", 0.6271, 0.4747, 0.4759], ["O", 0.3211, 0.3598, 0.5629], ["O", 0.657, 0.5943, 0.9736], ["Si", 0.8733, 0.3627, 0.6382], ["Si", 0.259, 0.762, 0.675], ["Si", 0.2072, 0.7693, 0.4937], ["O", 0.124, 0.3376, 0.4776], ["O", 0.6239, 0.1513, 0.9842], ["Si", 0.8317, 0.7069, 0.5687], ["O", 0.5528, 0.0636, 0.9136], ["O", 0.6086, 0.4108, 0.5897], ["O", 0.743, 0.2223, 0.7655], ["O", 0.3231, 0.1195, 0.567], ["Si", 0.2311, 0.4135, 0.9242], ["Si", 0.3708, 0.2364, 0.5434], ["O", 0.7689, 0.6557, 0.7691], ["O", 0.5134, 0.2298, 0.5496], ["Si", 0.4664, 0.7593, 0.9025]]}, "structure_after_r2scan": {"lattice_angstrom": [[11.115, 0.0, 0.0], [0.0, 11.115, 0.0], [0.0, 0.0, 34.22]], "sites_fractional": [["Ga", 0.0139, 0.0169, 0.4035], ["Ga", 0.249, 0.2461, 0.4005], ["Ga", 0.9907, 0.4868, 0.4049], ["Ga", 0.2255, 0.7504, 0.4006], ["Ga", 0.4962, 0.9586, 0.4087], ["Ga", 0.7484, 0.3032, 0.411], ["Ga", 0.4539, 0.4578, 0.4049], ["Ga", 0.8061, 0.806, 0.4117], ["P", 0.1218, 0.3738, 0.3639], ["As", 0.3847, 0.1092, 0.3679], ["P", 0.1265, 0.8874, 0.3617], ["As", 0.3689, 0.626, 0.3673], ["P", 0.6157, 0.3823, 0.3636], ["As", 0.8639, 0.1419, 0.3702], ["P", 0.6402, 0.8726, 0.3677], ["As", 0.8738, 0.6329, 0.3697], ["Ga", 0.9982, 0.2487, 0.3254], ["Ga", 0.2525, 0.0031, 0.323], ["Ga", 0.0035, 0.7478, 0.325], ["Ga", 0.2427, 0.5014, 0.3246], ["Ga", 0.5073, 0.2444, 0.3254], ["Ga", 0.748, 0.008, 0.3265], ["Ga", 0.5074, 0.7506, 0.3266], ["Ga", 0.7452, 0.5055, 0.3257], ["P", 0.125, 0.125, 0.2842], ["As", 0.375, 0.375, 0.2842], ["P", 0.125, 0.625, 0.2842], ["As", 0.375, 0.875, 0.2842], ["P", 0.625, 0.125, 0.2842], ["As", 0.875, 0.375, 0.2842], ["P", 0.625, 0.625, 0.2842], ["As", 0.875, 0.875, 0.2842], ["Ga", 0.0044, 0.0, 0.2436], ["Ga", 0.2456, 0.25, 0.2436], ["Ga", 0.0044, 0.5, 0.2436], ["Ga", 0.2456, 0.75, 0.2436], ["Ga", 0.5044, 0.0, 0.2436], ["Ga", 0.7456, 0.25, 0.2436], ["Ga", 0.5044, 0.5, 0.2436], ["Ga", 0.7456, 0.75, 0.2436], ["P", 0.125, 0.375, 0.203], ["As", 0.375, 0.125, 0.203], ["P", 0.125, 0.875, 0.203], ["As", 0.375, 0.625, 0.203], ["P", 0.625, 0.375, 0.203], ["As", 0.875, 0.125, 0.203], ["P", 0.625, 0.875, 0.203], ["As", 0.875, 0.625, 0.203], ["Ga", 0.0044, 0.25, 0.1624], ["Ga", 0.2456, 0.0, 0.1624], ["Ga", 0.0044, 0.75, 0.1624], ["Ga", 0.2456, 0.5, 0.1624], ["Ga", 0.5044, 0.25, 0.1624], ["Ga", 0.7456, 0.0, 0.1624], ["Ga", 0.5044, 0.75, 0.1624], ["Ga", 0.7456, 0.5, 0.1624], ["P", 0.125, 0.125, 0.1218], ["As", 0.375, 0.375, 0.1218], ["P", 0.125, 0.625, 0.1218], ["As", 0.375, 0.875, 0.1218], ["P", 0.625, 0.125, 0.1218], ["As", 0.875, 0.375, 0.1218], ["P", 0.625, 0.625, 0.1218], ["As", 0.875, 0.875, 0.1218], ["Ga", 0.0051, 0.0015, 0.0801], ["Ga", 0.2398, 0.2524, 0.0827], ["Ga", 0.0017, 0.5029, 0.0827], ["Ga", 0.258, 0.7427, 0.0789], ["Ga", 0.5077, 0.9922, 0.0791], ["Ga", 0.7492, 0.2435, 0.0821], ["Ga", 0.5051, 0.5018, 0.0814], ["Ga", 0.7403, 0.7555, 0.0788], ["P", 0.1155, 0.3728, 0.0441], ["As", 0.3711, 0.1292, 0.0416], ["P", 0.1386, 0.8813, 0.0371], ["As", 0.3806, 0.6107, 0.036], ["P", 0.639, 0.3836, 0.0437], ["As", 0.8599, 0.1071, 0.0396], ["P", 0.6156, 0.8642, 0.0332], ["As", 0.8732, 0.6254, 0.0405], ["Ga", 0.973, 0.2612, 0.0094], ["Ga", 0.2743, 0.9937, 0.9971], ["Ga", 0.0438, 0.7143, 0.0106], ["Ga", 0.2307, 0.4901, 0.0003], ["Ga", 0.5319, 0.2377, 0.0126], ["Ga", 0.7102, 0.0133, 0.9922], ["Ga", 0.5314, 0.6932, 0.9894], ["Ga", 0.7588, 0.4932, 0.9965], ["O", 0.4775, 0.6976, 0.6926], ["O", 0.2285, 0.6772, 0.714], ["O", 0.6333, 0.8238, 0.735], ["O", 0.5267, 0.5392, 0.4432], ["Si", 0.4418, 0.8361, 0.4971], ["Si", 0.9566, 0.3213, 0.9371], ["Si", 0.5704, 0.3282, 0.5434], ["Si", 0.2163, 0.137, 0.7072], ["O", 0.7021, 0.5789, 0.5802], ["O", 0.267, 0.3281, 0.885], ["O", 0.4245, 0.9816, 0.615], ["O", 0.4946, 0.1357, 0.7575], ["O", 0.8563, 0.3283, 0.5887], ["O", 0.3317, 0.1069, 0.8792], ["O", 0.5682, 0.2778, 0.7025], ["Si", 0.5006, 0.4004, 0.7164], ["O", 0.4354, 0.7374, 0.9488], ["Si", 0.2323, 0.6284, 0.8798], ["O", 0.9233, 0.9061, 0.4273], ["O", 0.3182, 0.0072, 0.9485], ["O", 0.9106, 0.0742, 0.7137], ["Si", 0.698, 0.4951, 0.7622], ["O", 0.1868, 0.3467, 0.6278], ["O", 0.6774, 0.0727, 0.702], ["Si", 0.9691, 0.3832, 0.4719], ["O", 0.5426, 0.4338, 0.5127], ["O", 0.8761, 0.3846, 0.9743], ["O", 0.2698, 0.1914, 0.7473], ["Si", 0.6599, 0.7829, 0.8562], ["O", 0.1428, 0.1238, 0.4302], ["O", 0.3217, 0.7555, 0.4963], ["O", 0.7599, 0.7569, 0.5303], ["O", 0.822, 0.9695, 0.6498], ["O", 0.9713, 0.8326, 0.8462], ["Si", 0.836, 0.2734, 0.5457], ["O", 0.0093, 0.2064, 0.9606], ["O", 0.0762, 0.0882, 0.5061], ["Si", 0.8076, 0.0812, 0.6802], ["O", 0.3045, 0.6421, 0.6444], ["O", 0.0675, 0.4011, 0.9226], ["O", 0.1669, 0.551, 0.8456], ["O", 0.1503, 0.459, 0.6957], ["O", 0.0165, 0.046, 0.7835], ["O", 0.1517, 0.9687, 0.843], ["Si", 0.6739, 0.018, 0.9039], ["Si", 0.758, 0.3126, 0.7882], ["Si", 0.6868, 0.7138, 0.4919], ["O", 0.0799, 0.2221, 0.5718], ["O", 0.3986, 0.8805, 0.8884], ["Si", 0.981, 0.7505, 0.699], ["O", 0.0802, 0.7543, 0.6635], ["Si", 0.3893, 0.2318, 0.7706], ["O", 0.1513, 0.7263, 0.4454], ["Si", 0.1577, 0.3435, 0.5817], ["O", 0.0438, 0.9756, 0.5728], ["O", 0.819, 0.8228, 0.788], ["O", 0.6694, 0.3473, 0.4547], ["Si", 0.5612, 0.8164, 0.6939], ["O", 0.4455, 0.9127, 0.4556], ["O", 0.3709, 0.2402, 0.8173], ["O", 0.4232, 0.3652, 0.7547], ["Si", 0.1101, 0.6129, 0.807], ["Si", 0.3755, 0.9739, 0.6601], ["Si", 0.064, 0.0767, 0.8277], ["O", 0.0945, 0.4715, 0.5733], ["Si", 0.3622, 0.9679, 0.5721], ["O", 0.5823, 0.7203, 0.8897], ["O", 0.6972, 0.2649, 0.5354], ["O", 0.6863, 0.9182, 0.8698], ["O", 0.8206, 0.4114, 0.7579], ["O", 0.4141, 0.4653, 0.6851], ["Si", 0.1342, 0.5696, 0.7252], ["O", 0.2853, 0.1852, 0.491], ["O", 0.2374, 0.5461, 0.9178], ["Si", 0.2801, 0.2178, 0.8539], ["Si", 0.8467, 0.1965, 0.8659], ["O", 0.6464, 0.4068, 0.7975], ["O", 0.8844, 0.1359, 0.5453], ["O", 0.8789, 0.2941, 0.8992], ["O", 0.1609, 0.7519, 0.8082], ["O", 0.4442, 0.9266, 0.535], ["O", 0.9642, 0.6267, 0.8088], ["Si", 0.06, 0.6017, 0.5559], ["O", 0.1424, 0.0189, 0.7191], ["O", 0.3493, 0.3497, 0.4234], ["O", 0.1129, 0.8422, 0.5143], ["O", 0.0854, 0.7254, 0.5806], ["O", 0.9507, 0.0983, 0.8568], ["O", 0.9156, 0.6021, 0.5537], ["O", 0.965, 0.3821, 0.6548], ["O", 0.2763, 0.8695, 0.6636], ["Si", 0.1164, 0.8299, 0.8463], ["Si", 0.612, 0.1677, 0.7309], ["O", 0.3716, 0.6593, 0.8729], ["Si", 0.0113, 0.9996, 0.7381], ["O", 0.9992, 0.6242, 0.7215], ["O", 0.7261, 0.1364, 0.8822], ["O", 0.7304, 0.4314, 0.6416], ["Si", 0.1037, 0.3556, 0.6666], ["O", 0.1504, 0.1931, 0.8331], ["O", 0.12, 0.2294, 0.6889], ["O", 0.6066, 0.4954, 0.7258], ["O", 0.9026, 0.3439, 0.4291], ["O", 0.8512, 0.7509, 0.679], ["Si", 0.0247, 0.1029, 0.5504], ["O", 0.1544, 0.5345, 0.7703], ["O", 0.0034, 0.517, 0.4575], ["O", 0.7143, 0.5709, 0.4854], ["O", 0.1612, 0.7568, 0.8848], ["O", 0.4806, 0.9366, 0.69], ["Si", 0.6354, 0.4901, 0.6103], ["O", 0.7803, 0.7014, 0.8521], ["O", 0.8299, 0.2712, 0.8258], ["O", 0.8974, 0.3574, 0.5118], ["O", 0.1291, 0.6101, 0.985], ["O", 0.746, 0.9732, 0.9424], ["O", 0.813, 0.205, 0.6553], ["Si", 0.885, 0.7427, 0.8223], ["O", 0.5984, 0.7903, 0.8125], ["Si", 0.7855, 0.8285, 0.6454], ["O", 0.2565, 0.8707, 0.577], ["O", 0.7152, 0.7909, 0.4539], ["O", 0.5471, 0.7398, 0.5019], ["O", 0.1362, 0.6127, 0.5154], ["Si", 0.4314, 0.5933, 0.6628], ["O", 0.2716, 0.3734, 0.9641], ["Si", 0.6867, 0.7718, 0.7751], ["O", 0.8202, 0.7744, 0.6031], ["O", 0.3181, 0.1, 0.6752], ["Si", 0.1206, 0.855, 0.5618], ["Si", 0.1478, 0.1722, 0.476], ["Si", 0.3954, 0.0123, 0.9079], ["O", 0.9902, 0.8571, 0.7311], ["O", 0.6449, 0.8125, 0.6553], ["O", 0.5329, 0.571, 0.6304], ["Si", 0.6139, 0.4704, 0.4731], ["O", 0.2762, 0.3299, 0.5545], ["O", 0.6505, 0.592, 0.9747], ["Si", 0.8399, 0.3351, 0.6358], ["Si", 0.2243, 0.7374, 0.6702], ["Si", 0.1796, 0.7315, 0.4917], ["O", 0.0918, 0.3056, 0.4747], ["O", 0.6292, 0.1523, 0.9843], ["Si", 0.8001, 0.679, 0.5678], ["O", 0.5346, 0.0479, 0.9152], ["O", 0.5691, 0.3814, 0.5873], ["O", 0.7155, 0.1986, 0.7629], ["O", 0.2979, 0.0946, 0.5617], ["Si", 0.2134, 0.4035, 0.9217], ["Si", 0.3337, 0.2097, 0.5353], ["O", 0.72, 0.6315, 0.7718], ["O", 0.4764, 0.2204, 0.5367], ["Si", 0.4455, 0.7482, 0.9018]]}, "definitions": "The barrier for holes is the channel's valence edge less the insulator's, and that for electrons is the insulator's conduction edge less the channel's. By our own rule, the glass's valence edge passes over one filled level for every 20 anions, which in oxides usually puts it 0.2 to 0.7 eV under the highest, and with nitrogen can put it further. Its conduction edge passes over up to as many empty levels that are spread over fewer than ten atoms.", "run_times": ["r²SCAN and HSE06 on the channel's crystal in our DFT code (8 atoms): 49 s on 16 vCPUs (AMD EPYC).", "melt, quench and vibrations of the glass with PET-MAD, 6 runs (117 atoms): 2,438 to 2,602 s each on 4 vCPUs (AMD EPYC).", "r²SCAN relaxation of the glass in our DFT code, 6 runs (117 atoms): 114 to 294 s each on 16 vCPUs (AMD EPYC, Intel Xeon).", "levels of the glass in our DFT code, once with HSE06 and twice with dielectric-dependent PBE0, 6 runs (117 atoms): 205 to 374 s each on 16 vCPUs (AMD EPYC, Intel Xeon).", "melt and quench of the insulator on the channel with PET-MAD, 10 runs (241 atoms): 637 to 1,787 s each on 16 vCPUs (AMD EPYC, Intel Xeon).", "r²SCAN relaxation of the stack in our DFT code, 10 runs (241 atoms): 164 to 292 s each on 16 vCPUs (AMD EPYC, Intel Xeon)."]}